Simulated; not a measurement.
{"material": "amorphous Al₀.₇Ga₀.₃O₁.₅ on Ge", "family": "amorphous insulators on silicon, germanium and other cubic channels", "design": {"channel": "Ge", "host": "Al", "guest": "Ga", "share": 0.3, "nitrogen": 0}, "what": "one cell of amorphous Al₀.₇Ga₀.₃O₁.₅", "formula": "Al35Ga15O75", "method": "Quenched from the melt with the learned potential PET-MAD, which also gave the vibrations, and relaxed with its cell in r²SCAN (our DFT code). The gap with vibrations is from one snapshot, so its difference from the gap at rest is noisy. A gap is at Γ. It passes over one filled level for every 20 anions, and up to as many empty ones that are spread over fewer than ten atoms. Our DFT code is version 0.2.0, and VASP is version 6.6.1, in our patched build r10. PET-MAD gives forces in two ways, as the gradient of its energy and by a quicker direct prediction, which needn't agree with it. This cell was quenched with the gradient, and the glasses in the method's own check against measurements with the direct forces. The optical permittivity is from r²SCAN in VASP.", "check_against_measurements": {"summary": "This method failed its check, against internal photoemission from one group on 12 channels and photoemission from seven groups on silicon. Between channels, a change in the insulator's conduction edge over the channel's valence edge was 0.68 eV off (root mean square), where 0.5 was allowed and predicting no change gives 0.70. A change of insulator was 0.69 eV off for electrons, against 0.64, and 0.87 for holes, against 0.92. Without silica, both were about twice as far off as predicting no change. Against internal photoemission, the conduction edges of insulators other than silica lay 0.5 eV too low on silicon, on average, and 0.5 eV too high on germanium. Barriers for holes were 0.7 eV too high on average, and Al₂O₃'s and HfO₂'s on silicon 0.9 to 2.3 eV too high. Nine of the alloy channels weren't compared, SiGe among them. The channel's gap, which the barrier for electrons subtracts, is unchecked, as are the density, the permittivity and the bonds.", "properties": {}}, "caveats": ["By our own rule, a cell is partly crystallised if its cations' strongest Bragg peak is over half a perfect crystal's. Glassy ones have 0.15 to 0.4 of it, and some lie between.", "The hybrid's gaps of these glasses can miss those of real films by about 2 eV either way. Silica's is 9.9 eV against a measured 8.9 (Afanas'ev and Stesmans, 2000)."], "quench_ps": 13.8, "partly_crystallised": false, "density_g_cm3": 3.689, "optical_permittivity_zz": 2.914, "gap_ev": {"r2scan": 3.662, "hse06": 4.813, "dielectric_dependent_pbe0": 6.499, "dielectric_dependent_pbe0_with_vibrations": 6.28}, "cations": {"Al": {"anions_around": 4.629, "median_bond_angstrom": 1.811}, "Ga": {"anions_around": 4.4, "median_bond_angstrom": 1.889}}, "largest_force_left_ev_angstrom": 0.061, "structure_from_learned_potential": {"lattice_angstrom": [[11.311, 0.0, 0.0], [0.0, 11.311, 0.0], [0.0, 0.0, 11.311]], "sites_fractional": [["O", 0.4548, 0.8337, 0.3091], ["O", 0.992, 0.3753, 0.859], ["O", 0.9084, 0.3484, 0.4347], ["O", 0.9943, 0.0951, 0.4872], ["Al", 0.9661, 0.0786, 0.1279], ["Ga", 0.9067, 0.1894, 0.3993], ["Al", 0.6263, 0.6394, 0.5578], ["Al", 0.8286, 0.4459, 0.1221], ["O", 0.044, 0.1675, 0.7276], ["O", 0.3412, 0.5998, 0.9465], ["Ga", 0.2562, 0.8794, 0.6563], ["Ga", 0.5309, 0.3249, 0.5354], ["Ga", 0.759, 0.9599, 0.2051], ["O", 0.3271, 0.0676, 0.3269], ["O", 0.6328, 0.3548, 0.8211], ["O", 0.7544, 0.0266, 0.5832], ["O", 0.1125, 0.3923, 0.6028], ["Al", 0.523, 0.2795, 0.8982], ["Al", 0.0644, 0.3046, 0.228], ["Al", 0.2205, 0.1177, 0.0504], ["O", 0.3417, 0.7383, 0.6532], ["Al", 0.2653, 0.465, 0.3302], ["Al", 0.7587, 0.187, 0.9845], ["Al", 0.1375, 0.7109, 0.37], ["O", 0.6014, 0.1931, 0.0043], ["Al", 0.3472, 0.6408, 0.5338], ["Al", 0.3293, 0.6874, 0.806], ["Al", 0.3736, 0.6489, 0.0882], ["O", 0.3519, 0.586, 0.228], ["O", 0.937, 0.5558, 0.5045], ["O", 0.6243, 0.1994, 0.5972], ["O", 0.9368, 0.7158, 0.8731], ["O", 0.3043, 0.717, 0.4051], ["Al", 0.0433, 0.0916, 0.8655], ["O", 0.677, 0.4767, 0.5875], ["Ga", 0.2847, 0.4154, 0.6375], ["O", 0.3412, 0.3551, 0.2362], ["O", 0.774, 0.1579, 0.8292], ["Al", 0.3595, 0.0896, 0.4862], ["Ga", 0.673, 0.6755, 0.1359], ["O", 0.6045, 0.9728, 0.7605], ["O", 0.5306, 0.1934, 0.2355], ["O", 0.1035, 0.9437, 0.645], ["Al", 0.6074, 0.4787, 0.7295], ["Al", 0.8101, 0.3659, 0.8309], ["Al", 0.2975, 0.4515, 0.8806], ["Al", 0.8767, 0.653, 0.3897], ["O", 0.5832, 0.6128, 0.2551], ["Ga", 0.6854, 0.5072, 0.328], ["O", 0.8804, 0.8032, 0.4588], ["O", 0.3371, 0.9923, 0.7455], ["O", 0.2585, 0.3228, 0.7743], ["O", 0.8052, 0.338, 0.9892], ["O", 0.2042, 0.7844, 0.8279], ["O", 0.413, 0.3692, 0.9653], ["O", 0.8712, 0.3398, 0.6799], ["O", 0.1386, 0.5558, 0.3508], ["O", 0.3626, 0.1677, 0.0923], ["Al", 0.5156, 0.103, 0.0997], ["O", 0.9839, 0.3975, 0.1274], ["Al", 0.6515, 0.2713, 0.2886], ["Al", 0.6913, 0.0998, 0.7099], ["Ga", 0.8598, 0.8568, 0.8207], ["O", 0.7643, 0.5759, 0.0411], ["O", 0.9727, 0.1828, 0.2476], ["O", 0.4698, 0.9961, 0.9825], ["O", 0.8042, 0.0838, 0.0933], ["Al", 0.9404, 0.7964, 0.1803], ["O", 0.1454, 0.3453, 0.3507], ["O", 0.7045, 0.9344, 0.3751], ["O", 0.717, 0.7813, 0.8589], ["O", 0.8713, 0.8551, 0.665], ["O", 0.4659, 0.4084, 0.6569], ["O", 0.4935, 0.6322, 0.4755], ["Al", 0.3089, 0.3286, 0.0834], ["O", 0.1972, 0.4107, 0.994], ["O", 0.5923, 0.9839, 0.1806], ["O", 0.9855, 0.9451, 0.885], ["Al", 0.5549, 0.947, 0.3298], ["Al", 0.0967, 0.0929, 0.5965], ["O", 0.7267, 0.6297, 0.4379], ["O", 0.8302, 0.5537, 0.2589], ["Al", 0.4682, 0.0099, 0.8238], ["O", 0.3136, 0.8016, 0.079], ["O", 0.2462, 0.1466, 0.5946], ["O", 0.9285, 0.9487, 0.2109], ["O", 0.1841, 0.8471, 0.2878], ["Ga", 0.0017, 0.8322, 0.5688], ["Al", 0.7658, 0.8764, 0.5338], ["Al", 0.0526, 0.3353, 0.9967], ["O", 0.7422, 0.1699, 0.3682], ["Ga", 0.4575, 0.8405, 0.9998], ["Al", 0.1811, 0.8635, 0.1369], ["Al", 0.5958, 0.7924, 0.7507], ["Al", 0.3874, 0.2133, 0.2964], ["O", 0.1324, 0.0071, 0.1048], ["O", 0.3126, 0.9391, 0.5108], ["O", 0.6033, 0.3765, 0.3951], ["Ga", 0.8319, 0.4381, 0.5571], ["Al", 0.3129, 0.8813, 0.3691], ["O", 0.5709, 0.6314, 0.7171], ["O", 0.5187, 0.0384, 0.4514], ["Al", 0.6613, 0.0944, 0.4808], ["O", 0.4535, 0.1683, 0.8127], ["O", 0.307, 0.4909, 0.4899], ["O", 0.1198, 0.7413, 0.5221], ["O", 0.7809, 0.797, 0.1519], ["O", 0.4088, 0.2424, 0.4532], ["Al", 0.4514, 0.6727, 0.3274], ["Ga", 0.0729, 0.7948, 0.9119], ["O", 0.458, 0.8015, 0.8398], ["O", 0.7708, 0.5168, 0.7942], ["O", 0.524, 0.7119, 0.0681], ["Ga", 0.2923, 0.161, 0.7598], ["O", 0.6474, 0.7947, 0.5972], ["O", 0.1989, 0.1123, 0.8964], ["Al", 0.0259, 0.3259, 0.7157], ["Ga", 0.0558, 0.4473, 0.4546], ["Ga", 0.7955, 0.6349, 0.8932], ["O", 0.9925, 0.7128, 0.2957], ["O", 0.0618, 0.7816, 0.0757], ["O", 0.1623, 0.2483, 0.1175], ["O", 0.7152, 0.3754, 0.2014], ["O", 0.2874, 0.5413, 0.7492], ["O", 0.993, 0.1713, 0.9917]]}, "structure_after_r2scan": {"lattice_angstrom": [[11.236, 0.016, 0.05], [0.016, 11.258, -0.24], [0.05, -0.24, 11.358]], "sites_fractional": [["O", 0.4597, 0.8301, 0.3078], ["O", 0.9931, 0.3777, 0.8621], ["O", 0.9143, 0.3514, 0.4354], ["O", 0.0046, 0.0963, 0.4825], ["Al", 0.966, 0.0782, 0.121], ["Ga", 0.9154, 0.1898, 0.3986], ["Al", 0.6217, 0.631, 0.5622], ["Al", 0.8283, 0.4435, 0.1222], ["O", 0.0477, 0.1702, 0.7291], ["O", 0.3452, 0.604, 0.9449], ["Ga", 0.2516, 0.8771, 0.6456], ["Ga", 0.5316, 0.3167, 0.5302], ["Ga", 0.7532, 0.9598, 0.1893], ["O", 0.3595, 0.0464, 0.3113], ["O", 0.6281, 0.3536, 0.8193], ["O", 0.7501, 0.0173, 0.5814], ["O", 0.1132, 0.3935, 0.6043], ["Al", 0.5206, 0.2767, 0.8947], ["Al", 0.0632, 0.3075, 0.2254], ["Al", 0.2294, 0.1175, 0.048], ["O", 0.3422, 0.7395, 0.6545], ["Al", 0.2657, 0.4637, 0.3333], ["Al", 0.7581, 0.1871, 0.9796], ["Al", 0.1365, 0.7126, 0.3701], ["O", 0.5991, 0.193, 0.9994], ["Al", 0.3472, 0.6404, 0.5325], ["Al", 0.3313, 0.6922, 0.8089], ["Al", 0.3788, 0.6558, 0.0863], ["O", 0.3545, 0.5903, 0.2219], ["O", 0.9379, 0.5616, 0.5096], ["O", 0.6253, 0.1949, 0.591], ["O", 0.9368, 0.7138, 0.8819], ["O", 0.3054, 0.7156, 0.4062], ["Al", 0.0469, 0.0916, 0.8631], ["O", 0.6763, 0.4741, 0.5897], ["Ga", 0.2854, 0.4156, 0.6389], ["O", 0.3488, 0.3588, 0.2389], ["O", 0.7717, 0.1641, 0.8224], ["Al", 0.3662, 0.0872, 0.4851], ["Ga", 0.6722, 0.6735, 0.1367], ["O", 0.6062, 0.9717, 0.767], ["O", 0.5453, 0.1725, 0.2378], ["O", 0.1002, 0.9507, 0.6496], ["Al", 0.6045, 0.4751, 0.731], ["Al", 0.8051, 0.36, 0.829], ["Al", 0.2959, 0.4562, 0.8822], ["Al", 0.874, 0.6525, 0.3937], ["O", 0.5862, 0.6085, 0.254], ["Ga", 0.6853, 0.5037, 0.3278], ["O", 0.8702, 0.8072, 0.4692], ["O", 0.3331, 0.991, 0.7348], ["O", 0.2578, 0.3254, 0.7757], ["O", 0.8023, 0.338, 0.987], ["O", 0.2036, 0.7861, 0.8313], ["O", 0.4098, 0.3671, 0.9653], ["O", 0.8738, 0.341, 0.6789], ["O", 0.1374, 0.5563, 0.351], ["O", 0.3648, 0.1762, 0.1091], ["Al", 0.5111, 0.1033, 0.087], ["O", 0.9833, 0.3983, 0.1282], ["Al", 0.6608, 0.2654, 0.2912], ["Al", 0.682, 0.1003, 0.7064], ["Ga", 0.8594, 0.8553, 0.839], ["O", 0.7665, 0.5709, 0.0439], ["O", 0.9736, 0.1842, 0.2431], ["O", 0.4349, 0.0089, 0.9757], ["O", 0.7992, 0.0807, 0.0838], ["Al", 0.9411, 0.7972, 0.1847], ["O", 0.1475, 0.3442, 0.3482], ["O", 0.6839, 0.9658, 0.3368], ["O", 0.7162, 0.778, 0.8692], ["O", 0.8759, 0.8529, 0.6835], ["O", 0.4633, 0.4033, 0.6518], ["O", 0.4934, 0.6292, 0.4741], ["Al", 0.3074, 0.34, 0.086], ["O", 0.1963, 0.4218, 0.9987], ["O", 0.5668, 0.9629, 0.142], ["O", 0.9877, 0.9464, 0.8947], ["Al", 0.5262, 0.9727, 0.3072], ["Al", 0.1023, 0.0964, 0.5952], ["O", 0.7251, 0.6248, 0.4436], ["O", 0.8311, 0.5528, 0.2611], ["Al", 0.4595, 0.9966, 0.8206], ["O", 0.3205, 0.8086, 0.0858], ["O", 0.2521, 0.1521, 0.5925], ["O", 0.9269, 0.9519, 0.2023], ["O", 0.183, 0.8454, 0.2892], ["Ga", 0.9995, 0.8394, 0.5717], ["Al", 0.7675, 0.8643, 0.5717], ["Al", 0.0553, 0.3377, 0.9961], ["O", 0.7513, 0.1775, 0.3785], ["Ga", 0.4712, 0.859, 0.0235], ["Al", 0.1844, 0.8675, 0.1403], ["Al", 0.5936, 0.7854, 0.7649], ["Al", 0.3933, 0.2096, 0.2835], ["O", 0.1386, 0.0109, 0.1051], ["O", 0.2993, 0.9436, 0.502], ["O", 0.5997, 0.3739, 0.3921], ["Ga", 0.835, 0.4407, 0.5608], ["Al", 0.3162, 0.8739, 0.3652], ["O", 0.5604, 0.626, 0.7249], ["O", 0.5176, 0.0313, 0.4614], ["Al", 0.6672, 0.0797, 0.4689], ["O", 0.4561, 0.1629, 0.8059], ["O", 0.3038, 0.491, 0.4912], ["O", 0.1206, 0.7492, 0.5233], ["O", 0.7825, 0.7944, 0.1488], ["O", 0.4069, 0.237, 0.4411], ["Al", 0.4551, 0.6717, 0.3261], ["Ga", 0.075, 0.7923, 0.919], ["O", 0.4588, 0.813, 0.8504], ["O", 0.767, 0.5134, 0.796], ["O", 0.5298, 0.7129, 0.0645], ["Ga", 0.2952, 0.1622, 0.758], ["O", 0.6463, 0.7832, 0.6139], ["O", 0.202, 0.1174, 0.8961], ["Al", 0.0282, 0.3291, 0.718], ["Ga", 0.0581, 0.4495, 0.458], ["Ga", 0.7968, 0.6304, 0.8994], ["O", 0.9884, 0.7188, 0.303], ["O", 0.0653, 0.7807, 0.0813], ["O", 0.1644, 0.2537, 0.1113], ["O", 0.7191, 0.368, 0.2024], ["O", 0.2856, 0.5436, 0.7516], ["O", 0.991, 0.1724, 0.9902]]}, "run_times": ["r²SCAN and HSE06 on the channel's crystal in our DFT code (8 atoms): 44 s on 16 vCPUs (Intel Xeon).", "melt and quench of the insulator on the channel with PET-MAD, 10 runs (254 atoms): 967 to 1,960 s each on 16 vCPUs (AMD EPYC, Intel Xeon).", "r²SCAN relaxation of the stack in our DFT code, 10 runs (254 atoms): 199 to 619 s each on 16 vCPUs (AMD EPYC, Intel Xeon).", "melt, quench and vibrations of the glass with PET-MAD, on its energy's gradient, 6 runs (125 atoms): 5,572 to 5,765 s each on 4 vCPUs (AMD EPYC).", "r²SCAN relaxation of the glass in our DFT code, 6 runs (125 atoms): 160 to 303 s each on 16 vCPUs (AMD EPYC, Intel Xeon).", "levels of the glass in our DFT code, once with HSE06 and twice with dielectric-dependent PBE0, 6 runs (125 atoms): 225 to 389 s each on 16 vCPUs (AMD EPYC, Intel Xeon)."]}